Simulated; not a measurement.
{"molecule": "MoOCl(OMe)", "what": "The cross section and rate for the ionisation of chloro(methoxo)oxomolybdenum by electrons, with its polarisability, in the gas", "formula": "CH3ClMoO2", "ligands": {"OMe": "methoxo"}, "about": "Each species is calculated as one molecule in vacuum, in its lowest form found. Molecules are chosen to fill series, and some have never been made.", "series": ["The ions of MoOClX, in the gas", "The ions of MoOₙCl(OMe), in the gas"], "method": {"structure": "The lowest form found of the neutral, a triplet, from starts that the learned potential OrbMol-v2 proposed. It was relaxed in ωB97X-D3(BJ), in PySCF.", "cross_section": "The binary-encounter-Bethe (BEB) model of Kim and Rudd (Phys. Rev. A 50, 3954), a formula with no fitted constant, on the binding and kinetic energies of Hartree–Fock orbitals from PySCF 2.15.1. Those are in def2-TZVP. The level with the largest share (87%) of the orbital that ωB97X-D3(BJ)'s ion lacks is moved to ωB97M-V's vertical ionisation energy, as is any that lies above that, and the others keep Hartree–Fock's energies, which are often too deep. The rates depend strongly on those levels, so they're rougher than the peak. It's the total over all the ions that a collision gives, but leaves out excitation followed by autoionisation. Orbitals of like energies are listed together. Atoms beyond Ne have that basis uncontracted, and SBKJC core potentials, after Huo and Kim (Chem. Phys. Lett. 319, 576). Ionisation from those cores is left out.", "on_G₀W₀'s_levels": "The same sum, on ωB97X-D3(BJ)'s orbitals in that basis, with their binding energies from PySCF's G₀W₀ (density-fitted, by analytic continuation), and with no level moved. Each estimates a band of the photoelectron spectrum, without spin–orbit coupling, though beyond about 20 eV a real band often breaks up into satellites. Levels that DFT puts deeper than 40 eV only keep DFT's energies, and are marked so. A level's make-up is Löwdin's, in the free atoms' orbitals. Each spin has levels of its own, which only roughly stand for the ion's multiplets.", "dipole_and_polarisability": "ωB97M-V without its VV10 term, in PySCF, with all electrons in x2c-TZVPPall and diffuse functions. The polarisability is the electronic part alone, from the dipole in small static fields."}, "checks_against_measurements": ["On 1 measured peak cross section of a transition metal's compound, BEB on Hartree–Fock's levels is off by 0.30 Å² (2.0%), but that is too few to judge. BEB on G₀W₀'s levels is off by 9.7%.", "The rates, and the cross sections away from the peak, aren't checked.", "On 23 measured first photoelectron bands of transition metals' compounds (mostly closed shells), G₀W₀ is off by a mean of 0.25 eV (2.6%) and at most 0.7 eV, which passes the limit of 5% that was set beforehand. Their deeper levels aren't checked.", "On 16 measured polarisabilities (of hydrides, halides, three metallocenes and OsO4), ωB97M-V is off by a mean of 0.31 Å³ (3.6%), which passes the limit of 6% that was set beforehand, as do its trends. It had no case like this one, so this counts as unchecked."], "vertical_ionisation_energy_eV": {"ωB97M-V": 8.73, "PBE0-D3(BJ)": 8.59, "r²SCAN-D4": 8.29, "B2GP-PLYP-D3(BJ)": 8.33, "CCSD(T)": 8.46}, "Hartree–Fock_orbitals_[binding_eV,kinetic_eV,electrons]": [[10.7, 52.6, 1, "moved to the ionisation energy"], [11.2, 47.4, 1], [12.3, 28.0, 2], [12.4, 22.9, 1], [12.8, 40.7, 2], [13.0, 47.9, 2], [13.8, 31.9, 1], [14.0, 47.8, 1], [14.3, 46.0, 1], [14.8, 43.2, 2], [15.5, 59.1, 1], [16.0, 58.8, 3], [17.6, 40.4, 2], [17.7, 36.3, 2], [18.2, 49.7, 2], [25.5, 44.0, 2], [28.8, 15.7, 2], [33.2, 81.5, 1], [34.8, 84.6, 1], [36.6, 72.0, 2], [50.0, 51.8, 1], [51.0, 50.2, 1], [53.6, 49.6, 1], [55.5, 49.9, 3], [83.2, 33.1, 1], [86.3, 32.7, 1], [307.4, 436.0, 2], [560.3, 794.5, 4]], "BEB_cross_section_Å²": {"10 eV": 0.0838, "12 eV": 0.249, "15 eV": 1.24, "20 eV": 3.8, "30 eV": 7.74, "50 eV": 11.2, "70 eV": 12.3, "100 eV": 12.3, "200 eV": 10.2, "500 eV": 6.17, "1000 eV": 3.79}, "its_peak": {"eV": 84, "Å²": 12.4}, "BEB_rate_coefficient_for_Maxwellian_electrons_m³_per_s": {"kT = 2 eV": {"value": 2.1e-16, "with_the_methods'_highest_and_lowest_ionisation_energies": [2.1e-16, 2.5e-16]}, "kT = 3 eV": {"value": 1.9e-15, "with_the_methods'_highest_and_lowest_ionisation_energies": [1.9e-15, 2e-15]}, "kT = 5 eV": {"value": 1.3e-14, "with_the_methods'_highest_and_lowest_ionisation_energies": [1.3e-14, 1.4e-14]}, "kT = 10 eV": {"value": 7.7e-14, "with_the_methods'_highest_and_lowest_ionisation_energies": [7.7e-14, 7.8e-14]}}, "on_G₀W₀'s_levels": {"G₀W₀_levels_[binding_eV,kinetic_eV,electrons,make-up]": [[8.7, 56.2, 1, "56% Mo 4d, 23% Cl 3p"], [9.3, 46.2, 1, "62% Mo 4d"], [11.4, 32.3, 3, "72% Cl 3p, 21% O 2p"], [11.8, 39.9, 1, "44% Cl 3p, 41% O 2p"], [11.8, 43.2, 1, "42% O 2p, 26% Cl 3p"], [11.8, 47.5, 2, "50% O 2p, 30% Cl 3p"], [12.5, 41.0, 1, "50% Cl 3p, 35% O 2p"], [12.6, 39.7, 1, "37% Mo 4d, 30% Cl 3p"], [12.6, 46.2, 1, "41% O 2p, 33% Cl 3p"], [13.6, 51.7, 4, "55% O 2p, 24% Mo 4d"], [14.1, 57.1, 2, "54% O 2p, 24% Mo 4d"], [16.2, 36.2, 4, "42% C 2p, 29% O 2p"], [16.7, 51.4, 2, "50% O 2p, 22% C 2p"], [22.8, 46.4, 2, "36% C 2s, 30% H 1s"], [24.2, 15.9, 2, "91% Cl 3s"], [28.1, 84.7, 2, "81% O 2s"], [31.2, 72.2, 2, "66% O 2s"], [46.0, 50.6, 2, "98% Mo 4p", "DFT's"], [48.1, 49.8, 4, "95% Mo 4p", "DFT's"], [74.4, 33.1, 2, "97% Mo 4s", "DFT's"], [281.4, 435.6, 2, "99% C 1s", "DFT's"], [523.9, 793.8, 4, "100% O 1s", "DFT's"]], "BEB_cross_section_Å²": {"10 eV": 0.129, "12 eV": 0.498, "15 eV": 2.13, "20 eV": 5.29, "30 eV": 9.73, "50 eV": 13.5, "70 eV": 14.5, "100 eV": 14.3, "200 eV": 11.7, "500 eV": 7.02, "1000 eV": 4.29}, "its_peak": {"eV": 80, "Å²": 14.6}, "BEB_rate_coefficient_for_Maxwellian_electrons_m³_per_s": {"kT = 2 eV": 3.5e-16, "kT = 3 eV": 2.9e-15, "kT = 5 eV": 1.9e-14, "kT = 10 eV": 9.9e-14}, "agreement": "Its first level, at 8.66 eV, is 1% below ωB97M-V's vertical ionisation energy. Its peak is 18% above that on Hartree–Fock's levels, and its rate at kT = 3 eV is 54% above theirs."}, "in_ωB97M-V": {"dipole_moment_D": 3.7, "mean_polarisability_Å³": 11.2}, "atoms_in_ωB97X-D3(BJ)_Å": "Mo 0.000 0.000 0.000; O -0.919 -1.366 -0.160; Cl -1.119 1.993 0.116; C 3.082 -0.574 0.054; O 1.859 0.127 0.088; H 3.899 0.135 0.205; H 3.210 -1.067 -0.914; H 3.112 -1.329 0.846", "run_times": ["ωB97X-D3(BJ) relaxations of a neutral species, with its vibrations, and its single points in four functionals and with spin–orbit coupling, and its ions at that structure, its Hartree–Fock orbitals and its dipole in small fields, in PySCF (8 atoms): 2,452 s on 4 vCPUs (AMD EPYC).", "ωB97X-D3(BJ) single points of a neutral and its cation, with the neutral's Hartree–Fock orbitals and G0W0 levels, in PySCF (8 atoms): 72 s on 4 vCPUs (Intel Xeon)."]}